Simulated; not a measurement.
{"formula": "Cu5Mn2(PO4)4(OH)2", "space_group": "P-1", "property": "band gap and magnetic moments under pressure", "method": {"name": "r²SCAN+U (U = 1.7 eV on Mn), from cells of slightly less and more volume with the shape and atoms relaxed, at 0 K", "program": "dft", "known_error": "In our tests of r²SCAN on nine mostly stiff crystals without moments, the gap's dE/d ln V was on average 1.0 eV from the measured one and its dE/dP 7 meV per GPa, though a soft crystal's error per GPa can be many times that, and those tests say nothing of a magnet's slopes."}, "notes": ["The remaining notes are on the crystal's structure and ground state.", "r²SCAN binds monovalent Cu in oxides too weakly against divalent Cu and the metal, by about 0.1 eV for each Cu atom in our test against measurement. So it makes Cu₂O unstable against CuO and Cu, though the real one is stable.", "r²SCAN+U can choose the wrong magnetic order, or give one to a crystal that really has none."], "caution": "Some of these results are doubtful; see the notes after them.", "values": {"gap_slope_with_pressure_meV_per_GPa": 0.5, "gap_slope_with_log_volume_eV": -0.05, "least_direct_gap_slope_with_log_volume_eV": null, "log_moment_slope_with_log_volume": 0.05, "hydrostatic_bulk_modulus_GPa": 106}, "structure": {"cell": {"a": 5.372, "b": 7.555, "c": 8.82, "alpha": 108.29, "beta": 95.74, "gamma": 101.56}, "sites": [["Cu", "1a", 0, 0, 0], ["Cu", "2i", 0.2421, 0.4735, 0.3886], ["Cu", "2i", 0.269, 0.1052, 0.4974], ["Mn", "2i", 0.4511, 0.7118, 0.0234], ["H", "2i", 0.3448, 0.4366, 0.662], ["P", "2i", 0.0027, 0.7139, 0.2004], ["P", "2i", 0.3371, 0.8417, 0.7341], ["O", "2i", 0.003, 0.1313, 0.6368], ["O", "2i", 0.0931, 0.6912, 0.6324], ["O", "2i", 0.1153, 0.809, 0.0808], ["O", "2i", 0.181, 0.5864, 0.2222], ["O", "2i", 0.2774, 0.4042, 0.8721], ["O", "2i", 0.2732, 0.0018, 0.8748], ["O", "2i", 0.3947, 0.3792, 0.5577], ["O", "2i", 0.4742, 0.2529, 0.1962], ["O", "2i", 0.4685, 0.9499, 0.6299]], "relaxed_in": "r²SCAN+U (U = 1.7 eV on Mn)", "starting_structure": "a measured one from the Crystallography Open Database"}, "ground_state": {"method": "r²SCAN+U", "program": "dft", "energy_above_hull_meV_per_atom": 2, "band_gap_eV": 1.37, "magnetic_order": "antiferromagnetic"}, "notes_on_the_results": {"notes": ["With 2% less and more volume (steps of 0.02 in ln V), and the shape and atoms relaxed, in the same magnetic order, the pressure changes by +2.22 and −2.01 GPa, which is a bulk modulus of 106 GPa. Each 1% of volume changes a by 0.32%, b by 0.39% and c by 0.27%, and the angles too.", "The r²SCAN+U gap changes by −2 meV when squeezed and by −4 meV when stretched, so dE/d ln V is −0.05 eV and dE/dP is 0.5 meV per GPa. The two sides differ, so that slope is rough.", "The least direct gap changes by −6 meV when squeezed and by −4 meV when stretched. Those make no single slope. The squeezed side alone gives a dE/d ln V of 0.32 eV and the stretched side −0.22, and neither counts as a result.", "The integral of the spin density's size, which is 0.47 μB per atom, changes by −0.11% when squeezed and by +0.10% when stretched, so d ln m/d ln V is 0.05.", "A slope of under 1 eV in the volume is within the method's error, so even its sign is unsure.", "The remaining notes are on the crystal's structure and ground state.", "In its magnetic order, a distortion shifts atoms by up to 0.02 Å, which is averaged out in the structure that is given.", "The crystal has moments on Cu, which has no U, and in our tests on such compounds the gap in r²SCAN+U was typically a third of HSE06's."]}, "run_times": {"this_property": ["r²SCAN+U relaxation in a fixed cell, 11 runs (62 atoms, 75 k-points, spin-polarised): from 4.6 min (2 steps) to 14 min (6 steps) on 16 vCPUs (AMD EPYC), summing to 94 min.", "r²SCAN+U single point with band energies, 3 runs (62 atoms, 75 k-points, bands at 67 k-points, spin-polarised): 4.2 to 4.8 min each on 16 vCPUs (AMD EPYC), summing to 14 min.", "Together these used 29 vCPU-hours."]}}